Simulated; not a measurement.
{"property": "capture of carriers at a defect's level", "host": "wurtzite ZnO", "formula": "ZnO", "space_group": "P6_3mc", "defect": "As on a site of Zn", "symbol": "As_Zn", "level": "(+2/+1)", "series": ["Capture at the levels of As_Zn in wurtzite ZnO", "Capture at the (+2/+1) level of As_Zn in wurtzite ZnO, alone and with a neighbouring defect", "Capture at the (+2/+1) level of defects on a site of Zn in wurtzite ZnO", "Capture at the (+2/+1) level of As on a cation's site, in several hosts"], "method": "Every value is calculated by DFT, and not measured, in our plane-wave PAW DFT code. Each is under its method's name: the screened hybrid HSE06; DD-r²SCAN, which is r²SCAN with a share of 1/ε∞ = 0.229 of unscreened exact exchange; the middle-range hybrid HISS; or plain r²SCAN, whose gap is too narrow. The cell has 140 sites, on r²SCAN's lattice, with one mean-value k-point and smooth cutoffs centred on 510 eV (HSE06 and HISS) and 540 eV (DD-r²SCAN and r²SCAN). Each charge's start came from a search of many sites, shapes and spins in r²SCAN and HSE06. HSE06 relaxed those starts. To find two states that a downhill path joins, one charge's structure is then given the other charge and relaxed. Each method relaxed both states at those spins, and followed each along the line through the minima, with closed shells kept unpolarised. Lower electronic states were searched for at both minima's structures, and not at the other points. The points take a looser SCF tolerance than the default, which moved a test's energy by under 0.2 meV. Where the carrier leaves its orbital on the defect, the difference of the two curves is extended as a straight line. Levels have Kumagai and Oba's correction (Phys. Rev. B 89, 195205), and count from that method's own band edges. The ions beyond the cell are added, as a second vibration that a point charge displaces, to the relaxation energies, Huang–Rhys factors, light, barriers and cross-sections. Cross-sections follow Alkauskas, Yan and Van de Walle (Phys. Rev. B 90, 075202), on each method's anharmonic curves. All take HSE06's electron–phonon coupling with the bands within 26 meV of the edge, uncorrected for the cell's charge, and a point charge's Sommerfeld factor at HSE06's harmonic mean mass. That analysis is by our own code. There is no spin–orbit coupling, dispersion term, vibrational entropy or narrowing of the gap by vibrations.", "lab_check": {"result": "This kind missed most of the marks that were set before it was compared with measurements. Only its levels passed. The figures are HSE06's, mostly for Si, Ge and GaN, and no gate oxide or silicon nitride was checked.", "levels": "Passed in HSE06 and DD-r²SCAN, and missed in the other two. 55 of 57 were found, and missed by 0.13 eV on average (10% of the gap), and by up to 0.67. DD-r²SCAN's missed by 0.13, HISS's by 0.18 and r²SCAN's by 0.28. Differences within a host missed by 0.14 eV, which is 90% of their mean size, though those over 0.2 eV had the right sign in 93% of pairs. The only three in oxides (Ga₂O₃ and ZnO) were all about 0.4 eV too shallow (34 to 71% of their depth). HSE06's gaps of GaN and AlN are 8% too narrow, and the other hybrids' 5 to 16% too wide. Oxides' gaps may be further off.", "relaxation_energies": "Missed. 20 were too large by 0.17 eV on average (53% of the measured mean), as an offset and not a factor, and the other hybrids' were larger still. In GaN about 0.07 eV of that comes from how the measured ones are defined. Changes within a host were good to 28%, and those over 0.1 eV had the right sign in 96% of pairs. Ten phonon energies were 37% too low, largely as they leave out the ions beyond the cell.", "light": "Missed. All 16 energies were too low, by 0.45 eV on average (17%; DD-r²SCAN's missed by 12% and HISS's by 11%) and by up to 1.3 in ZnO, though changes over 0.2 eV within a host all had the right sign. Ten widths in GaN were within 11% on average, but their order was unreliable.", "cross_sections": "Missed badly. 30 of 44 got a value. The 16 that release under three times their relaxation energy were off by a median factor of 10, and by up to 10⁵. The other 14 were off by a median factor of about 6,000, and by up to 10¹⁰ or more, nearly all too low, as were all 7 at attractive centres.", "barriers": "Missed. The cross-sections' own had a value for only 11, which missed by 0.02 eV on average, or as much as their size. Of the 16 classical barriers on the curves, 8 were under 0.1 eV, and the rest were 0.12 to 2.3 eV. So a high barrier or a small cross-section here doesn't show that the real capture is slow."}, "known_error": "A random sample, of 69 levels of 25 defects, was repeated in HSE06 in a cell about twice as large, at one k-point. In gaps over 2 eV the levels moved by 0.3% of the gap on average, the relaxation energies by 1.5% of their mean and the barriers by 5% of theirs. In narrower gaps those were 1.3%, 7% and 27%, the last mostly in a few cases. Cross-sections typically moved under twofold, but at worst by over 10⁵ (in Ge). By the later, fuller set of those repeats, about one in nine distances between the minima, and one in seven Huang–Rhys factors, moved by 10% or more. Searching 26 crossings in all coordinates changed their barriers by about 20% of their mean, and lowered 5 by over 0.1 eV. In a small cell, VASP's HSE06 repeated 172 sums of the two relaxation energies to 0.3% of their mean in the wider gaps, and to 0.5% in the narrower. In one more it ended in another electronic state, and was 55% higher. A barrier that rests on an extended curve is rough. Searching 47 defects again, with three times the random moves, found a state that was over 0.1 eV lower at 5 of their 154 stable charges (3%), all in oxides.", "definitions": "Q is the mass-weighted distance along the straight line from the higher charge's minimum (x = 0) to the lower's (x = 1). A charge's relaxation energy is its energy at the other's structure above its own minimum. Its phonon energy is from the cell's curvature along Q about that minimum, and its Huang–Rhys factor counts the phonons in its relaxation. A barrier on the curves is the least classical energy at which the two states meet, with the carrier at its band's edge. Tunnelling or a crossing off the line can make a real activation energy far lower, and a repulsive centre's field adds to it. Marcus's is (released − λ)²/4λ, for the mean relaxation energy λ, where the two are within twofold. A capture is inverted if it releases more than the final charge's relaxation energy. Light's energies are vertical ones, between the level and that band's edge. They're given where they lie in the gap and both charges keep the carrier on the defect, and don't show that it glows. A width is at half height, for a Gaussian. It takes one vibration along the line for all those in the cell, and so is narrower than they would give wherever soft and stiff ones both take part. A cross-section is for direct capture by many phonons alone, into one final structure, and is the coefficient over √(3kT/m), with the density-of-states mass. It leaves out capture through excited or hydrogen-like states, other vibrations, Auger capture and light, so a real one can be far larger. The carrier is taken to be in its band, though many oxides trap holes by themselves. A host's atom between the sites, with an empty site beside it, has sometimes just swung aside by about 1 Å, with its bonds whole. A small v is a vacancy.", "notes_with_values_in_HSE06_unless_they_name_another_method": ["Some of these results are doubtful; see the notes after them."], "band_gap_eV": {"HSE06": 2.54, "DD-r²SCAN": 3.35, "HISS": 3.46, "r²SCAN": 1.26}, "level_above_valence_band_eV": {"HSE06": 1.24, "DD-r²SCAN": 1.59, "HISS": 1.63, "r²SCAN": 0.31}, "distance_between_the_minima_u½Å": {"HSE06": 6.8, "DD-r²SCAN": 7.32, "HISS": 7.16, "r²SCAN": 6.65}, "longest_move_of_an_atom_Å": {"HSE06": 1.12, "DD-r²SCAN": 1.2, "HISS": 1.2, "r²SCAN": 1.09}, "part_of_each_relaxation_energy_from_ions_beyond_the_cell_eV": 0.21, "states": [{"charge": 2, "net_spin_μB": 1, "structure_in_HSE06": "One As lies on a 4-fold site of Zn, with 4 O at 1.78 to 1.85 Å.", "relaxation_is_a_rough_one_from_an_extended_curve_in": "r²SCAN", "relaxation_energy_eV": {"HSE06": 1.42, "DD-r²SCAN": 1.42, "HISS": 1.53, "r²SCAN": 1.13}, "phonon_energy_meV": {"HSE06": 39, "DD-r²SCAN": 43, "HISS": 45, "r²SCAN": 36}, "Huang_Rhys_factor": {"HSE06": 34.0, "DD-r²SCAN": 31.0, "HISS": 32.0, "r²SCAN": 29.0}}, {"charge": 1, "net_spin_μB": 0, "structure_in_HSE06": "One As lies on a 4-fold site of Zn, with 3 O at 1.82 Å.", "relaxation_is_a_rough_one_from_an_extended_curve_in": "r²SCAN", "relaxation_energy_eV": {"HSE06": 1.24, "DD-r²SCAN": 1.49, "HISS": 1.69, "r²SCAN": 1.04}, "phonon_energy_meV": {"HSE06": 27, "DD-r²SCAN": 30, "HISS": 30, "r²SCAN": 25}, "Huang_Rhys_factor": {"HSE06": 42.0, "DD-r²SCAN": 46.0, "HISS": 52.0, "r²SCAN": 36.0}}], "electron_capture": {"reaction": "As_Zn(+2) + e⁻ → As_Zn(+1)", "centre": "attractive", "energy_released_eV": {"HSE06": 1.31, "DD-r²SCAN": 1.76, "HISS": 1.83, "r²SCAN": 0.95}, "barrier_rests_on_an_extended_curve_in": "r²SCAN", "barrier_on_the_curves_eV": {"HSE06": 0.0, "DD-r²SCAN": 0.09, "HISS": 0.02, "r²SCAN": 0.01}, "Marcus's_barrier_eV": {"HSE06": 0.0, "DD-r²SCAN": 0.02, "HISS": 0.01, "r²SCAN": 0.0}, "emitted_light_eV": {"HSE06": 0.06, "DD-r²SCAN": 0.28, "HISS": 0.14}, "absorbed_light_that_frees_the_carrier_eV": {"DD-r²SCAN": 3.18, "HISS": 3.36}, "doubts_on_the_cross_section": "A value over 1.7e-13 cm² passes what s-wave scattering allows at 300 K, so it only shows that the capture is very fast.", "direct_multiphonon_cross_section_at_300_K_cm²": {"HSE06": 1.2e-11, "DD-r²SCAN": 2.4e-12, "HISS": 8e-12, "r²SCAN": 1.2e-11}, "its_range_among_the_hybrids_in_decades": 0.7, "in_HSE06": {"coupling_eV_per_u½Å": 0.095, "coupling_taken_at": "As_Zn(+1)", "Sommerfeld_factor_at_300_K": 18.0, "coefficient_at_300_K_cm³_per_s": 0.00029, "cross_section_cm²": {"150 K": 2.6e-11, "450 K": 7.6e-12}, "its_activation_energy_near_300_K_eV": -0.03}}, "hole_capture": {"reaction": "As_Zn(+1) + h⁺ → As_Zn(+2)", "centre": "repulsive", "energy_released_eV": {"HSE06": 1.24, "DD-r²SCAN": 1.59, "HISS": 1.63, "r²SCAN": 0.31}, "barrier_rests_on_an_extended_curve_in": "DD-r²SCAN and HISS", "barrier_on_the_curves_eV": {"HSE06": 0.01, "DD-r²SCAN": 0.01, "HISS": 0.0}, "Marcus's_barrier_eV": {"HSE06": 0.0, "DD-r²SCAN": 0.0, "HISS": 0.0, "r²SCAN": 0.14}, "emitted_light_eV": {"DD-r²SCAN": 0.17, "HISS": 0.1}, "absorbed_light_that_frees_the_carrier_eV": {"HSE06": 2.48, "DD-r²SCAN": 3.07, "HISS": 3.32}, "no_cross_section": "No usable electron–phonon coupling was obtained."}, "agreement_between_methods": {"the_level_lies": {"in the gap's lower half": "HSE06, DD-r²SCAN, HISS and r²SCAN"}, "the_lower_barrier_on_the_curves_is": {"neither, within 0.05 eV or both too high": "HSE06 and HISS", "the hole's": "DD-r²SCAN", "the electron's": "r²SCAN"}, "the_electron's_capture_is": {"inverted": "HSE06, DD-r²SCAN and HISS", "not inverted": "r²SCAN"}, "the_hole's_capture_is": {"not inverted": "HSE06 and r²SCAN", "inverted": "DD-r²SCAN and HISS"}, "range_of_λ_among_the_hybrids_as_percent_of_its_mean": 19}, "atoms_in_HSE06": {"orbital_that_takes_the_carrier": "By Löwdin's projections at x = 0.5 and one k-point, which can make like atoms differ, it has 27% on O1 (mostly p), 24% on As1 (mostly s), 8% on O4 (mostly p), 8% on O3 (mostly p) and 8% on O2 (mostly p), and 4% on the half of the atoms that is furthest from the defect.", "bonds_and_near_distances_that_change_most_Å_from_+2_to_+1": ["Zn4–O1 3.551 → 2.265", "O1–As1 1.781 → 2.735", "O1–Zn3 2.167 → 1.911", "Zn1–O1 2.164 → 1.912", "O1–Zn2 2.162 → 1.912", "Zn4–O7 1.960 → 2.069"], "columns": "atom | place at x = 0, in Å from the defect's middle | move to x = 1, in Å | moments at x = 0 and 1, in μB | Bader charges likewise", "nearest_atoms": ["As1 | 0.00 0.00 0.00 | 0.00 -0.01 0.17 | 0.22 0.00 | 2.28 1.81", "O1 | 0.00 0.00 1.78 | 0.00 0.00 1.12 | 0.05 0.00 | -1.27 -1.30", "O2 | -1.54 -0.89 -0.45 | 0.12 0.07 -0.17 | 0.15 0.00 | -1.24 -1.29", "O3 | -0.01 1.79 -0.45 | 0.01 -0.15 -0.15 | 0.16 0.00 | -1.24 -1.28", "O4 | 1.55 -0.90 -0.45 | -0.13 0.08 -0.16 | 0.16 0.00 | -1.24 -1.28", "Zn1 | 1.69 -0.98 2.71 | -0.04 0.02 0.15 | 0.00 0.00 | 1.31 1.30", "Zn2 | -1.69 -0.98 2.71 | 0.04 0.02 0.15 | 0.01 0.00 | 1.31 1.30", "Zn3 | 0.00 1.95 2.71 | 0.00 -0.04 0.15 | 0.01 0.00 | 1.31 1.30", "O5 | 1.59 -0.93 4.64 | 0.12 -0.07 0.19 | 0.00 0.00 | -1.30 -1.31", "O6 | -1.60 -0.93 4.64 | -0.12 -0.07 0.19 | 0.00 0.00 | -1.30 -1.31", "Zn4 | 0.00 0.00 5.33 | 0.00 0.00 -0.17 | 0.00 0.00 | 1.31 1.34", "O7 | 0.00 0.00 7.29 | 0.00 -0.01 -0.06 | 0.00 0.00 | -1.30 -1.30"]}, "curves_in_HSE06": {"columns": "x | Q in u½Å | the cell's energy in eV above its own minimum, of As_Zn(+2) | of As_Zn(+1). Brackets mark a point that the curve leaves out, as one charge's electrons are changing their state there or before it, and a dash one that wasn't obtained.", "points": ["-0.37 | -2.54 | 2.673 | (3.868)", "-0.30 | -2.05 | 1.451 | (2.633)", "-0.22 | -1.48 | 0.614 | (1.773)", "-0.18 | -1.24 | 0.392 | (1.537)", "0.00 | 0.00 | 0.000 | 1.035", "0.10 | 0.68 | 0.051 | 0.990", "0.20 | 1.36 | 0.141 | 0.958", "0.30 | 2.04 | 0.217 | 0.882", "0.40 | 2.72 | 0.279 | 0.752", "0.50 | 3.40 | 0.352 | 0.585", "0.60 | 4.08 | 0.454 | 0.409", "0.70 | 4.76 | 0.594 | 0.248", "0.80 | 5.44 | 0.772 | 0.118", "0.90 | 6.12 | 0.981 | 0.032", "1.00 | 6.80 | 1.210 | 0.000", "1.21 | 8.24 | (1.715) | 0.217", "1.34 | 9.08 | (2.146) | 0.685", "1.44 | 9.79 | – | 1.494", "1.53 | 10.39 | – | 2.706"]}, "host_crystal": {"primitive_cell_Å": ["3.2354 0.0000 0.0000", "-1.6177 2.8020 0.0000", "0.0000 0.0000 5.2115"], "supercell_matrix": [[2, 4, -1], [1, -3, -1], [-4, -3, -1]], "nearest_image_Å": 12.4, "means_over_directions_in_r²SCAN": {"optical_permittivity": 4.36, "static_permittivity": 9.08, "mean_longitudinal_optical_phonon_meV": 70}, "masses_of_one_band_and_valley_in_HSE06": {"electron": {"density_of_states": 0.25, "harmonic_mean": 0.25}, "hole": {"density_of_states": 1.7, "harmonic_mean": 0.7}}}, "notes_on_the_results": {"notes_with_values_in_HSE06_unless_they_name_another_method": ["As_Zn(+2) is never the lowest charge (a negative U), by at least 0.46 eV: +3 and +1 are equal at 1.70 eV from the valence band's edge.", "In HSE06, DD-r²SCAN, HISS and r²SCAN an atom moves by over 0.6 Å, so one straight vibration describes the change only roughly."]}, "run_times": ["HSE06 relaxation and search for lower electronic states in our DFT code, 3 runs (140 atoms): 18 to 33 s each on one H100.", "HSE06 in our DFT code: both charges' relaxations, the points of both curves, and the searches for lower electronic states (140 atoms): 190 s on one H100.", "HSE06 relaxation of the perfect supercell, and band edges in the primitive cell, in our DFT code (140 atoms): 13 s on one H200.", "HSE06 electron–phonon couplings with the band edges in our DFT code (140 atoms): 108 s on one H100.", "DD-r²SCAN in our DFT code: both charges' relaxations, the points of both curves, and the searches for lower electronic states (140 atoms): 323 s on one H100.", "DD-r²SCAN relaxation of the perfect supercell, and band edges in the primitive cell, in our DFT code (140 atoms): 17 s on one H200.", "HISS in our DFT code: both charges' relaxations, the points of both curves, and the searches for lower electronic states (140 atoms): 274 s on one H100.", "HISS relaxation of the perfect supercell, and band edges in the primitive cell, in our DFT code (140 atoms): 26 s on one H200.", "r²SCAN in our DFT code: both charges' relaxations, the points of both curves, and the searches for lower electronic states (140 atoms): 931 s on 32 vCPUs (AMD EPYC 9755).", "r²SCAN relaxation of the perfect supercell, and band edges in the primitive cell, in our DFT code (140 atoms): 12 s on 32 vCPUs (AMD EPYC)."]}